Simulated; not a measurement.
{"formula": "Na5Pr4Si4O16F", "space_group": "I-4", "property": "point defect", "of": {"defect": "N on O's site", "site": ["O", "8g", 0.0452, 0.1832, 0.22]}, "method": {"name": "HSE06 supercell at one k-point, with the atoms held where r²SCAN left them after a search in PBEsol, and corrected for its size", "program": "VASP 6.6.1, with our DFT code for the band gap and the permittivities, and pydefect 0.10.1 for the correction"}, "notes": ["Each charge's spin was chosen at a k-point that splits degenerate levels, and in PBEsol unless another came close there, so a higher one may be the true one. Only the nearest neighbours are listed, so longer bonds may be left out.", "The remaining notes are on the crystal's structure and ground state.", "Pr is calculated as trivalent, with its 4f electrons held in the core, so their moment and levels are left out. Its PAW file is pslibrary's, regenerated with an added f projector that was set by agreement with VASP.", "Pr's filled 4f level can really lie above the anions' bands, and narrow the gap greatly.", "The gap in r²SCAN is usually too narrow, unless a real 4f level lies inside it."], "caution": "Some of these results are doubtful; see the notes after them.", "values": {"host_band_gap_eV": 6.24, "stable_charges": [1, 0, -1], "transition_levels": [{"charges": "+1/0", "above_valence_band_eV": 1.39, "below_conduction_band_eV": 4.85}, {"charges": "0/-1", "above_valence_band_eV": 2.54, "below_conduction_band_eV": 3.7}]}, "structure": {"cell": {"a": 12.019, "c": 5.495}, "sites": [["Na", "2a", 0, 0, 0], ["Na", "8g", 0.0885, 0.3947, 0.4839], ["Pr", "8g", 0.1177, 0.8155, 0.48], ["Si", "8g", 0.1008, 0.2478, 0.991], ["O", "8g", 0.0371, 0.2183, 0.7378], ["O", "8g", 0.0452, 0.1832, 0.22], ["O", "8g", 0.1052, 0.3825, 0.0333], ["O", "8g", 0.2018, 0.7715, 0.0493], ["F", "2b", 0, 0, 0.5]], "relaxed_in": "r²SCAN", "starting_structure": "a calculated one from the Materials Project"}, "ground_state": {"method": "r²SCAN", "program": "our DFT code", "energy_above_hull_meV_per_atom": 0, "magnetic_order_without_4f_moments": "none"}, "notes_on_the_results": {"notes": ["Charges from +1 to −1 were calculated, in a supercell of 90 atoms whose images lie 11.8 Å apart. There, at one mean-value k-point, away from Γ, VASP relaxed twelve defect structures with PBEsol, and then, with r²SCAN, the best at each charge that the defect held. A relaxation stops, often at its first step in the second functional, once it is predicted to gain under 4 meV more in the first or 8 meV in the second, and that gain is counted. One that runs out of steps may have up to 50 meV left. The size correction (after Kumagai and Oba) uses a static permittivity of 10.5 to 16.8 by axis. Of three sites it is on the one that is lowest at a charge of −1, by 0.05 and 0.06 eV in PBEsol. Its other charges were started only there, and on another site its levels may differ. Of the four sites that O has, only three were calculated.", "VASP then ran HSE06 on three of the defect's structures and on the perfect cell, with the atoms held. Those are the states that were stable in r²SCAN or might become so, and the hybrid hasn't tested any other charge. The valence-band top is the perfect cell's highest level, moved by r²SCAN's step from its k-point to the true top, and the gap of 6.2 eV is HSE06's by our DFT code. The 4f electrons of Pr are held in the core, so any band edge, level or trapping that they would bring is left out.", "As the Fermi level rises through the gap, the defect's charge goes from +1 to 0, then −1. (+1/0) lies 1.39 eV above the valence-band top and 4.85 eV below the conduction-band bottom. (0/−1) lies 2.54 eV above the valence-band top and 3.70 eV below the conduction-band bottom.", "Counting from the valence-band top, the study from r²SCAN's energies, in the same gap, has (+1/0) at 1.47 eV; (0/−1) at 2.59 eV.", "At a charge of −1, it has 1 Si at 1.65 Å, 2 Pr at 2.33 to 2.40 Å and 1 Na at 2.49 Å, where O had 1 Si at 1.62 Å, 2 Pr at 2.42 to 2.48 Å and 1 Na at 2.57 Å. At a charge of 0, with one unpaired electron and 79% of the atoms' spin on one N, it has 1 Si at 1.70 Å and 2 Pr at 2.49 to 2.53 Å, where O had 1 Si at 1.62 Å and 2 Pr at 2.42 to 2.48 Å. At a charge of +1, with two unpaired electrons and 77% of the atoms' spin on one N, it has 1 Si at 1.75 Å and 1 Pr at 2.58 Å, where O had 1 Si at 1.62 Å and 2 Pr at 2.42 to 2.48 Å (of which 1 Pr is now 2.73 Å away).", "At a charge of +1 at least one starting structure didn't settle, or rearranged the whole cell, and is left out. A real Pr ion may take a hole itself, and turn tetravalent, so a state or level that has holes on other atoms may not be real.", "HSE06 often makes so wide a gap too narrow, by a few tenths of an eV or, in the widest, by over 2 eV, so levels may lie further from one edge or both than is given, and one just inside the true gap may be missed."], "on_the_method": {"known_error": "Only two deep acceptors' levels were checked, which were 0.06 and 0.13 eV deeper than measured."}}, "run_times": {"this_property": ["Our DFT code, r²SCAN single point (30 atoms, 24 k-points): 25 s on 4 vCPUs (Intel Xeon).", "Our DFT code, HSE06 single point with band energies (30 atoms, 24 k-points, bands at 1 k-point): 79 s on 16 vCPUs (AMD EPYC).", "Our DFT code, r²SCAN single point with band energies (30 atoms, 81 k-points, bands at 4 k-points): 14 s on 16 vCPUs (Intel Xeon).", "Our DFT code, r²SCAN DFPT Γ-point phonons, permittivity and Born charges with their ground state (30 atoms, 24 k-points): 25 min on 16 vCPUs (Intel Xeon).", "pydefect, finite-size charge corrections, 14 runs: 2 to 3 s each on 4 vCPUs (AMD EPYC), summing to 34 s.", "Its runs, timed or not, include those on the perfect crystal, and the semilocal search for the defect's structures."]}}